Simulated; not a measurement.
{"step": "MoI4* + SiCl3* → MoI3* + SiCl3I*", "face": "Mo₃Si(110)", "about": "Part of a network of reactions for the thermal atomic layer deposition of Mo3Si on itself. The slab was cut from the crystal at rev-vdW-DF2's lattice (a = 4.891 Å), and is 6.7 Å thick, with its lowest 44% of atoms held and Si outermost. In rev-vdW-DF2 it had the lowest surface energy of 15 endings of 5 low-index faces that aren't polar, each in its smallest cell, at chemical potentials midway between those of the film's equilibria with its two neighbouring solids. In rev-vdW-DF2's tests of this slab with Cl, CO and an adatom, a finer k-mesh than the energies' moved an energy of adsorption by up to 0.008 eV (0.5%), a wider cell (where the site was the same) by 0.005 eV (0.3%), and more held layers by 0.05 eV (3.1%), where the percentages are of those energies' mean size.", "method": "Plane-wave PAW DFT in our DFT code. rev-vdW-DF2 made the structures and vibrations, from starts that learned potentials proposed, and r²SCAN+rVV10, optB88-vdW and RPBE are single points on those structures. optB88-vdW is close kin to rev-vdW-DF2, so their agreement shows little, and RPBE has no dispersion, so it binds large fragments too weakly. A star marks what is adsorbed. Each fragment is alone in its cell on a clean face, where a film that grows is crowded and rough. Energies are electronic, with no zero-point energy unless they say so. The slab is Mo48Si24, with its lowest 32 atoms held, in a cell of 1.35 nm² by 25 Å, with a dipole correction. Its k-mesh is 2×2 shifted for structures and 3×3 shifted for energies, which are extrapolated from a Gaussian smearing of 0.2 eV. Each energy had a search for lower electronic states. rev-vdW-DF2's also tested for a magnet, and the other methods have spin only where it found one. Wavenumbers are with the slab held still, so by the reduced mass the stretch of a bond to one of its atoms is too low, by up to about half where that atom is much the lighter. Reactants and products are each at their lowest found, and apart, from runs that aren't among those timed here. For a metal complex that any cycle doses, a whole silane, H2, O2, O3 and N2O, that is only among the forms in which it lands from the gas. Atoms count as bonded within 1.22 times the sum of their covalent radii plus 0.1 Å, and hollows of different stacking aren't told apart.", "search": "The learned potential PET-MAD began 18 scans and 40 guesses with the bonds half made, and refined the lowest, which it also tried at 24 other places. Another learned potential climbed from 32 copies of the lowest tops. DFT tried 3 of the lowest paths, and a lower one may exist. Moves between sites and conformers are taken to be faster than the step. One calculator jumped between all these structures, which is the likely cause of any warning on its trajectory's energy.", "known_errors": ["Against 15 barriers of small molecules on Ru, Rh, Ir and NiAl, derived from measurements (three are those of functionals that match molecular beams, one of them RPBE), the mean absolute error was 0.41 eV (46% of the mean size) in rev-vdW-DF2, 0.50 (55%) in r²SCAN+rVV10, 0.35 (39%) in optB88-vdW and 0.16 (18%) in RPBE. On average rev-vdW-DF2 put the 7 from the gas 0.56 eV (77%) too low, the 5 splittings on the surface 0.29 eV (31%) too low and the 3 recombinations 0.28 eV (22%) too high. In rev-vdW-DF2, 29 differences between them of over 0.2 eV (0.87 on average) were 58% off, and 86% had the right sign. So rev-vdW-DF2 missed our pass mark (0.2 eV and 25%, with differences under 50% off and 85% right in sign). RPBE met it. Trends between faces are barely tested. No measured case had a halogen, a precursor or a large ligand, or was on Mo or a silicide.", "In all 26 whole reactions that were checked against tabulated enthalpies (of metal halides, carbonyls and RuO₄), all four methods put the way from the gaseous precursor to the film too far uphill, by a mean 1.6 to 1.9 eV a molecule (47% to 57% of the mean size). Their spread doesn't show this error, and how it's shared among the steps is unknown.", "A random 162 steps were searched again on PET-MAD alone, about three times as hard and from another seed. In rev-vdW-DF2 its top was over 0.1 eV lower (about 14% of a typical barrier) in 24, and that much higher in 11. Only 10 of the lower ones were converged saddles that lead to the products, and those were at most 0.5 eV lower.", "As a test of the program alone, VASP made r²SCAN+rVV10 single points on the same structures for 1099 steps of smaller fragments without spin. Its barriers differed from our DFT code's by a mean 0.004 eV (0.6% of their mean size), and by at most 0.03."], "outcome": "The top is a saddle that was converged on DFT's forces, with a negative curvature along its mode. DFT relaxations from its two sides gave the structures before and after it. Those could stop at 0.05 eV/Å, so either may be a shelf and no true minimum.", "top_above_the_reactants_eV": {"rev-vdW-DF2": 0.72, "r²SCAN+rVV10": 0.65, "optB88-vdW": 0.69, "RPBE": 1.06, "range": "0.41 eV, 53% of their mean size (0.07 eV without RPBE)"}, "reaction_energy_eV": {"rev-vdW-DF2": 0.57, "r²SCAN+rVV10": 0.46, "optB88-vdW": 0.61, "RPBE": 0.4, "range": "0.21 eV, 41% of their mean size (0.15 eV without RPBE)", "signs": "agree"}, "rates": {"about": "By transition-state theory, at kT/h over the highest in free energy of the top and the two sides, with no tunnelling, diffusion or count of equivalent paths. Where two fragments meet, a constant is per site, and is to be multiplied by both coverages. The adsorbate's atoms vibrate harmonically on a rigid slab, with imaginary modes and those under 50 cm⁻¹ raised to that, which understates the entropy of what is loosely bound.", "°C": [200, 300, 400], "forward": {"rev-vdW-DF2_zero_point_change_to_the_top_eV": -0.01, "rev-vdW-DF2_prefactor_over_the_top_at_300_°C_per_s": "5.0e+12", "log10_rate_constant_per_s": {"rev-vdW-DF2": [5.1, 6.5, 7.4], "r²SCAN+rVV10": [5.9, 7.1, 7.9], "optB88-vdW": [5.4, 6.7, 7.6], "RPBE": [1.5, 3.5, 4.9], "range": [4.4, 3.6, 3.0], "range_without_RPBE": [0.8, 0.6, 0.5]}}, "backward": {"rev-vdW-DF2_zero_point_change_to_the_top_eV": -0.02, "rev-vdW-DF2_prefactor_over_the_top_at_300_°C_per_s": "9.7e+11", "log10_rate_constant_per_s": {"rev-vdW-DF2": [10.6, 10.8, 11.0], "r²SCAN+rVV10": [10.1, 10.5, 10.7], "optB88-vdW": [11.3, 11.4, 11.5], "RPBE": [5.1, 6.4, 7.2], "range": [6.2, 5.0, 4.3], "range_without_RPBE": [1.2, 0.9, 0.8]}}}, "in_rev-vdW-DF2": {"apart": {"MoI4*": "Mo to 1 Mo and 1 Si; I to 1 Si (×2); I to 1 Mo (×2)", "SiCl3*": "Si to 1 Mo; Cl to 1 Mo", "MoI3*": "Mo to 3 Mo and 2 Si; I to 1 Mo and 1 Si; I to 1 Mo (×2)", "SiCl3I*": "I to 1 Mo"}, "along_the_path": {"before": {"eV_against_the_top_on_the_structures_mesh": -0.25, "parting_Mo1–I5_Å": 2.87, "forming_I5–Si7_Å": 5.95, "bonded": "Mo to 1 Mo and 1 Si; I to 1 Mo (×2); I to 1 Si (×2); Cl to 1 Mo (×2); Si to 1 Si"}, "top": {"eV_against_the_top_on_the_structures_mesh": 0.0, "parting_Mo1–I5_Å": 3.34, "forming_I5–Si7_Å": 4.04, "bonded": "Mo to 2 Mo and 2 Si; I to 1 Mo and 1 Si (×2); I to 1 Mo; Cl to 1 Mo (×2); Si to 1 Si"}, "after": {"eV_against_the_top_on_the_structures_mesh": -0.38, "parting_Mo1–I5_Å": 4.66, "forming_I5–Si7_Å": 2.82, "bonded": "Mo to 2 Mo and 2 Si; I to 1 Mo (×3); Cl to 1 Mo (×2); Si to 1 Si"}}, "at_the_top": {"bonds_to_the_slab_Å": {"Mo1–Mo(s)": [2.52, 3.0], "Mo1–Si(s)": [2.57, 2.86], "I2–Mo(s)": [2.98], "I2–Si(s)": [3.07], "I3–Mo(s)": [2.99], "I5–Si(s)": [2.67], "I5–Mo(s)": [3.1], "Cl6–Mo(s)": [2.73], "Si7–Si(s)": [2.32], "Cl9–Mo(s)": [2.78]}, "own_bonds_Å": {"Mo1–I2": 2.88, "Mo1–I3": 2.77, "Mo1–I4": 2.7, "Mo1–I5": 3.34, "Cl6–Si7": 2.13, "Si7–Cl8": 2.07, "Si7–Cl9": 2.14}, "bader_charge_e": -1.26, "bader_charges_e": {"Mo1": 0.6, "I2": -0.32, "I3": -0.34, "I4": -0.37, "I5": -0.32, "Cl6": -0.71, "Si7": 1.62, "Cl8": -0.72, "Cl9": -0.7}, "work_function_eV": {"clean": 4.7, "with_it": 4.88}, "d_band_centre_of_the_bonded_atoms_when_clean_eV": -0.28, "largest_move_of_a_slab_atom_Å": 0.13, "wavenumbers_cm-1": "29i 25 29 39 45 49 63 64 67 74 77 79 87 91 100 119 124 135 137 158 168 182 217 244 423 443 525", "structure_Å": "Mo1 0.00 0.00 1.69; I2 2.74 -0.55 2.41; I3 -0.10 2.71 2.25; I4 -0.50 -2.36 2.89; I5 -3.24 0.52 2.29; Cl6 -8.13 4.27 2.19; Si7 -6.33 3.14 2.23; Cl8 -6.26 2.20 4.07; Cl9 -4.78 4.62 2.31; Mo(s) 0.10 -1.19 -0.53; Mo(s) -0.69 1.88 -0.55; Si(s) -2.26 -0.38 -0.02; Si(s) 1.65 0.99 -0.01; Mo(s) 3.25 -1.01 -0.49; Mo(s) -3.84 1.58 -0.57; Mo(s) -7.90 4.46 -0.53; Si(s) -6.24 2.37 0.04; Mo(s) -4.72 4.67 -0.48"}}, "notes": ["SiCl3I* is taken as it lands from the gas, with no full bond from its Si to the slab. A form with one may be much lower, and may be the one in which it lands on another face."], "notes_on_the_results": {"doubts": ["The minimum just after the top lies 0.27 eV below the products apart, so the way back from there is that much higher."]}, "run_times": ["a search for a fragment's poses with the learned potential PET-MAD (77 atoms): 447 s on 16 vCPUs (AMD EPYC).", "a search for a step's saddles with the learned potential PET-MAD (81 atoms): 1,263 s on 16 vCPUs (AMD EPYC).", "rev-vdW-DF2 search for a saddle and its ends in our DFT code, with the learned potential PET-MAD choosing the steps, 2 runs (81 atoms): 551 to 936 s each on 16 vCPUs (AMD EPYC).", "rev-vdW-DF2 relaxation of a slab in our DFT code (72 atoms): 31 s on 16 vCPUs (AMD EPYC).", "rev-vdW-DF2 single point on a slab in our DFT code, with a search for lower electronic states, 3 runs (72 to 81 atoms): 15 to 265 s each on 16 vCPUs (AMD EPYC).", "r²SCAN+rVV10 single point on a slab in our DFT code, with a search for lower electronic states, 2 runs (72 to 81 atoms): 108 to 186 s each on 16 vCPUs (AMD EPYC).", "optB88-vdW single point on a slab in our DFT code, with a search for lower electronic states, 2 runs (72 to 81 atoms): 43 to 45 s each on 16 vCPUs (AMD EPYC).", "RPBE single point on a slab in our DFT code, with a search for lower electronic states, 2 runs (72 to 81 atoms): 35 to 36 s each on 16 vCPUs (AMD EPYC).", "searches for saddles and their ends with a learned potential, and not DFT (81 atoms): 32 s on one shared H100.", "rev-vdW-DF2 force constants of an adsorbate by finite differences in our DFT code, 2 runs (81 atoms): 357 to 387 s each on 16 vCPUs (AMD EPYC)."]}